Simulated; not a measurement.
{"formula": "Ca3Ga2P4", "space_group": "C2/c", "property": "quasiparticle band gap", "method": {"name": "G₀W₀ from r²SCAN, without phonons or spin–orbit coupling, but for the values that name the coupling", "program": "dft", "known_error": "In our tests on 44 semiconductors without heavy atoms, none an oxide, G₀W₀ from r²SCAN missed the measured band gap by 0.15 eV on average, and was more often too wide."}, "notes": ["For the gap with spin–orbit coupling, each band edge is moved as the coupling moves it in r²SCAN.", "The DFT code gives the quasiparticle levels, and our own scripts extrapolate them in plane waves and k-points and interpolate them onto a denser mesh of k-points.", "Coordinates of k are in the reciprocal axes of the conventional cell."], "structure": {"cell": {"a": 12.619, "b": 9.851, "c": 6.454, "beta": 91.02}, "sites": [["Ca", "4e", 0, 0.1004, 0.25], ["Ca", "8f", 0.1215, 0.3728, 0.9759], ["Ga", "8f", 0.2026, 0.1213, 0.5918], ["P", "8f", 0.1141, 0.3279, 0.4785], ["P", "8f", 0.1539, 0.088, 0.9382]], "relaxed_in": "r²SCAN", "starting_structure": "a calculated one from the Materials Project"}, "values": {"band_gap_eV": 2.01, "gap_type": "indirect", "valence_top_at": "Γ", "conduction_bottom_at": "near k = (0.36, 0, −0.02)", "least_direct_gap_eV": 2.12, "least_direct_gap_at": "Γ", "numerical_error_eV": 0.06, "quasiparticle_weight_at_valence_top": 0.76, "quasiparticle_weight_at_conduction_bottom": 0.78, "gap_between_the_same_states_in_r²SCAN_eV": 1.31, "gap_between_the_same_states_with_bare_exchange_eV": 6.9, "band_gap_with_spin_orbit_eV": 2.01, "least_direct_gap_with_spin_orbit_eV": 2.11}, "ground_state": {"method": "r²SCAN", "program": "dft", "energy_above_hull_meV_per_atom": 0, "band_gap_eV": 1.31, "magnetic_order": "none"}, "notes_on_the_results": {"notes": ["At their nearest, the two edges' k-points lie 0.18 Å⁻¹ apart.", "On 18 k-points, with the screening and the empty bands cut off at 100 eV, G₀W₀'s gap is an unconverged 2.00 eV. Extrapolating the mesh, from 9 and 18 points, changes that by +0.02 eV. Extrapolating the basis, by runs with harder PAW files and cutoffs of up to 260 eV on a coarser mesh, and by a remainder that is fitted to higher cutoffs in small cells, changes it by −0.01 eV. An edge lies between the mesh's points, where the correction is interpolated. The numerical error is about ±0.06 eV, mostly from the basis.", "Spin–orbit coupling changes r²SCAN's gap by under 0.02 eV."]}, "run_times": {"this_property": ["G₀W₀@r²SCAN quasiparticle energies with their ground state, 3 runs (18 atoms): from 13 s (9 k-points, 987 bands, 100 eV screening cutoff) to 1.8 min (2 k-points, 3,910 bands, 260 eV screening cutoff) on 16 vCPUs (Intel Xeon), summing to 2.7 min.", "G₀W₀@r²SCAN quasiparticle energies with their ground state, 3 runs (18 atoms, 2 k-points): from 18 s (987 bands, 100 eV screening cutoff) to 92 s (2,022 bands, 165 eV screening cutoff) on 4 vCPUs (AMD EPYC), summing to 2.7 min.", "r²SCAN single point with band energies, 2 runs (18 atoms, 24 k-points): 9 s (bands at 2 k-points) and 21 s (bands at 6 k-points) on 4 vCPUs (Intel Xeon).", "r²SCAN+SOC single point with band energies (18 atoms, 24 k-points, with a search for the band edges over many further k-points): 22 s on 16 vCPUs (Intel Xeon 6975P-C).", "Together these used 62 vCPU-minutes."]}}